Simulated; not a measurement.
{"formula": "CuCdPtO4", "space_group": "Imma", "property": "relaxed structure and formation energy", "method": {"name": "r²SCAN+U (U = 3 eV on Cu)", "program": "our DFT code", "known_error": "On oxides, oxysalts and halides of mono- and divalent Cu in our tests, each left out of the fit of its elements' energies, it missed measured formation enthalpies by 0.02 eV per atom on average. Its competing phases and elements may have used any of our builds. Put on one zero, their energies agreed within 0.13 meV per atom in nine of ten, but about one magnetic run in fifty ended in another state."}, "notes": ["A learned potential took the relaxation's first steps, and DFT finished it. No distortion of lower symmetry was looked for, except any that an order of spins or orbitals brings, so the crystal may be unstable against one.", "The values with spin–orbit coupling rest on a further run, with no atom moved and the spins started along c. All the others leave it out. In our tests on six compounds, our DFT code and VASP differed by 0.01 eV per atom on average in the coupling's effect on the formation energy.", "The hull is built from a list of measured and predicted phases of these elements, in the same method. Most of those were relaxed by a learned potential and then loosely by DFT, which in a few left the potential's cell as it was.", "The energies of the metals with a U, and of O₂, F₂ and Cl₂, each have a shift that is fitted to measured formation enthalpies.", "A label such as O1 counts that element's sites, in the structure's order.", "Our list of phases has no other structure of this formula, so none was compared.", "Its gap is called direct or indirect in the zone of the magnetic cell, which is twice as large as the crystal's primitive cell and folds its bands.", "In our tests on ten oxides and oxychlorides of divalent Cu, the gap in r²SCAN with a U missed measured ones by 0.4 eV on average, and was from 1.0 too narrow to 0.4 too wide.", "r²SCAN+U can choose the wrong magnetic order, or give one to a crystal that really has none.", "Where Cu is beyond divalent, the gap and the moments can be false: r²SCAN with a U gave both to LaCuO₃, whose films are paramagnetic metals (Wang et al., arXiv:2504.07369, 2025)."], "caution": "Some of these results are doubtful; see the notes after them.", "values": {"formation_energy_eV_per_atom": -0.963, "energy_above_hull_meV_per_atom": 10, "band_gap_eV": 1.53, "gap_is_direct": true, "least_direct_gap_eV": 1.53, "density_g_per_cm3": 8.42, "volume_Å3_per_atom": 12.25, "magnetic_order": "antiferromagnetic", "kind_of_order_is_decided_in_this_method": true, "net_moment_μB_per_formula_unit": 0.0, "formation_energy_with_spin_orbit_eV_per_atom": -0.975, "band_gap_with_spin_orbit_eV": 1.52, "dimensions_of_bonding": 3, "is_polar": false, "nearest_neighbours_Å": {"Cu–O": 1.99, "Pt–O": 2.02, "Cd–O": 2.17}, "neighbours": {"Cu": "6 O (4 at 1.99 and 2 at 2.44 Å) [CuO₆ octahedron, uneven bonds, angles 77 to 103°]", "Cd": "4 O (2 at 2.17 and 2 at 2.18 Å) [CdO₄ tetrahedron, angles 95 to 112°]", "Pt": "6 O at 2.02 Å [PtO₆ octahedron, angles 79 to 101°]", "O1": "2 Cu at 1.99 Å, 1 Pt at 2.02 Å and 1 Cd at 2.17 Å", "O2": "2 Pt at 2.02 Å, 1 Cd at 2.18 Å and 1 Cu at 2.44 Å"}, "shortest_distances_of_other_pairs_Å": {"Cu–Cu": 2.9, "Pt–Pt": 3.11, "Cu–Pt": 3.19, "Cd–Cd": 3.36, "Cu–Cd": 3.54, "Cd–Pt": 3.58}, "lowest_mixture_of_other_formulas": [{"formula": "Cd2Pt3O8", "space_group": "R-3m", "share_of_atoms": 0.464, "formation_energy_eV_per_atom": -0.98, "structure_is_by_analogy": true}, {"formula": "CuO", "space_group": "C2/c", "share_of_atoms": 0.286, "formation_energy_eV_per_atom": -0.813, "structure_is_from": "the Materials Project"}, {"formula": "Cd2PtO4", "space_group": "Pbam", "share_of_atoms": 0.25, "formation_energy_eV_per_atom": -1.143, "structure_is_from": "OQMD"}], "energy_above_that_mixture_meV_per_atom": 10}, "structure": {"cell": {"a": 5.805, "b": 6.224, "c": 9.497}, "sites": [["Cu", "4c", 0.25, 0.25, 0.25], ["Cd", "4e", 0, 0.25, 0.6611], ["Pt", "4a", 0, 0, 0], ["O", "8h", 0, 0.0397, 0.2112], ["O", "8i", 0.2222, 0.25, 0.9937]], "relaxed_in": "r²SCAN+U (U = 3 eV on Cu)", "before_relaxation": {"source": "a calculated one from the Alexandria database", "space_group": "Imma", "cell": {"a": 5.857, "b": 6.308, "c": 9.708}, "sites": [["Cu", "4c", 0.25, 0.25, 0.25], ["Cd", "4e", 0, 0.25, 0.6636], ["Pt", "4a", 0, 0, 0], ["O", "8h", 0, 0.0425, 0.2088], ["O", "8i", 0.2229, 0.25, 0.9918]]}}, "notes_on_the_results": {"notes": ["Through its 6 O, Cu shares edges with 2 Cu and 4 Pt, and corners with 6 Cd. Through its 4 O, Cd shares corners with 6 Cu and 6 Pt. Through its 6 O, Pt shares edges with 4 Cu and 2 Pt, and corners with 6 Cd.", "The formation energy is relative to Cu's fitted energy, hcp Cd, fcc Pt and O₂'s fitted energy.", "Occupations of the d shells' natural orbitals, out of 1 for each spin, with U = 3 eV on Cu: Cu, majority 1.00 × 3, 0.99 × 2 and minority 1.00 × 3, 0.99, 0.35.", "The electrons with a U may settle in several states, and this is the lowest that a search found in this cell."]}, "run_times": {"relaxation_and_ground_state": ["The learned potential PET-MAD, first guess at the structure, which DFT may not use (14 atoms): 13 s on 4 vCPUs (AMD EPYC).", "Our DFT code, r²SCAN+U single point, 14 runs: from 8 s (14 atoms, 48 k-points, light settings) to 64 s (28 atoms, 24 k-points, spin-polarised, light settings) on 4 vCPUs (Intel Xeon), summing to 7.0 min.", "Our DFT code, r²SCAN+U single point, 6 runs (spin-polarised): from 10 s (14 atoms, 240 k-points) to 1.8 min (28 atoms, 128 k-points) on 16 vCPUs (Intel Xeon), summing to 3.9 min.", "Our DFT code, r²SCAN+U search for the lowest filling of the orbitals, 2 runs (spin-polarised, light settings): 9 s (14 atoms, 16 k-points) and 42 s (28 atoms, 8 k-points) on 4 vCPUs.", "Our DFT code, r²SCAN+U relaxation (14 atoms, 48 k-points, spin-polarised, 6 steps): 15 s on 16 vCPUs (Intel Xeon).", "Our DFT code, r²SCAN+U single point with band energies, 3 runs (28 atoms, spin-polarised): from 25 s (18 k-points, bands at 10 k-points) to 74 s (128 k-points, bands at 11 k-points) on 16 vCPUs (Intel Xeon), summing to 2.8 min.", "Our DFT code, r²SCAN+U+SOC single point with band energies (28 atoms, 18 k-points, bands at 10 k-points): 50 s on 16 vCPUs (Intel Xeon).", "Together these used 2.6 vCPU-hours."]}}